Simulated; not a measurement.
{"formula": "LiAgTiF6", "space_group": "P-31c", "property": "band gap", "method": {"name": "HSE06, without phonons or spin–orbit coupling, but for the values that name the coupling", "program": "dft"}, "notes": ["HSE06's band edges were sought on its k-mesh, at points where the ground state's bands lie at or near their edges, and where its own levels pointed to a narrower gap. So a place that symmetry doesn't fix is usually taken from those bands, and is only rough.", "Coordinates of k are in the reciprocal axes of the conventional cell."], "structure": {"cell": {"a": 5.167, "c": 10.257}, "sites": [["Li", "2c", "1/3", "2/3", 0.25], ["Ag", "2b", 0, 0, 0], ["Ti", "2d", "2/3", "1/3", 0.25], ["F", "12i", 0.0197, 0.3825, 0.6469]], "relaxed_in": "r²SCAN", "starting_structure": "a calculated one from the Alexandria database"}, "values": {"band_gap_eV": 4.15, "gap_type": "indirect", "valence_top_at": "M", "conduction_bottom_at": "near k = (0.33, 0.33, 0.47)", "least_direct_gap_eV": 4.19, "least_direct_gap_at": "near k = (0.33, 0.32, 0.44)", "band_gap_with_spin_orbit_eV": 4.08}, "ground_state": {"method": "r²SCAN", "program": "dft", "energy_above_hull_meV_per_atom": 9, "band_gap_eV": 2.57, "magnetic_order": "none"}, "notes_on_the_results": {"notes": ["The gap with spin–orbit coupling is HSE06's, less the 0.07 eV that the coupling takes from the gap in r²SCAN on this structure."], "on_the_method": {"known_error": "In our tests on ten ionic halides to which it gave 4 to 6 eV, HSE06 was 1.1 to 2.6 eV narrower than the measured band gap."}}, "run_times": {"this_property": ["HSE06 single point with band energies (18 atoms, 48 k-points, bands at 5 k-points): 30 s on 16 vCPUs (AMD EPYC).", "r²SCAN+SOC single point with band energies (18 atoms, 48 k-points, with a search for the band edges over many further k-points): 12 s on 16 vCPUs (AMD EPYC).", "Together these used 11 vCPU-minutes.", "Of these, the runs added for a study of the band edges with spin–orbit coupling (methods run: r²SCAN+SOC) used 3.2 vCPU-minutes.", "A calculation may also rest on runs that weren't added for it."]}}